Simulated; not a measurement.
{"formula": "Y2ScC2", "space_group": "C2/m", "property": "Bader charges", "method": {"name": "r²SCAN, with Bader's analysis of the density", "program": "our DFT code", "known_error": "In our tests on over 100 crystals, our DFT code's and VASP's mean charges of an element differed by 0.01 e in the median, and by about 0.3 e at most, in perchlorates, where our DFT code's match a calculation with all the electrons."}, "notes": ["Sites are numbered by element in the order of the structure's list, and are given only where an element's atoms differ by 0.05 e or more.", "A Bader charge is not an oxidation state: in a salt it's usually smaller, and in an alloy it also counts how the atoms share the space.", "Our own script averages the atoms' charges, and gives any maximum of the density on a bond between two like atoms of a non-metal or metalloid to those atoms.", "The remaining notes are on the crystal's structure and ground state.", "In an intermetallic compound, boride, carbide or silicide of a transition metal, the gap in r²SCAN can be too wide as well as too narrow.", "r²SCAN can choose the wrong magnetic order, or give one to a crystal that really has none."], "values": {"mean_charges_e": {"Y": 1.69, "Sc": 1.48, "C": -2.34}, "charges_of_unlike_sites_e": {"Y1": 1.6, "Y2": 1.77}, "mean_basin_volumes_Å3": {"Y": 16.7, "Sc": 14.8, "C": 21.9}, "electrons_outside_the_atoms_per_formula_unit": null}, "structure": {"cell": {"a": 11.383, "b": 5.067, "c": 7.141, "beta": 112.91}, "sites": [["Y", "4i", 0.0155, 0, 0.239], ["Y", "4i", 0.3331, 0, 0.9228], ["Sc", "4i", 0.3546, 0, 0.395], ["C", "4i", 0.1752, 0, 0.1021], ["C", "4i", 0.4935, 0, 0.7276]], "relaxed_in": "r²SCAN", "starting_structure": "a calculated one from the Alexandria database"}, "ground_state": {"method": "r²SCAN", "program": "our DFT code", "energy_above_hull_meV_per_atom": 73, "magnetic_order": "antiferromagnetic"}, "notes_on_the_results": {"notes": ["The density has maxima away from the nuclei, whose electrons belong to no atom.", "Some maxima of the density away from the nuclei are so faint that a small change of the density could remove them, so we give no value for the electrons outside the atoms. Summed over a formula unit's atoms, the charges equal the number of those electrons, so the mean charges share that doubt.", "The basins leave out 3% of the cell, where the density is under 0.001 electrons per bohr³ or belongs to no atom.", "The remaining notes are on the crystal's structure and ground state.", "Each spin is spread over several atoms or lies between them. The spin density's absolute value adds up to 0.78 μB per formula unit, and the moments within atomic spheres, without their signs, to 0.14. The state that counts as parallel spins has a net moment of 0.98 μB per formula unit."]}, "run_times": {"this_property": ["Our DFT code, r²SCAN single point with Bader charges (20 atoms, 240 k-points, spin-polarised): 2.1 min on 4 vCPUs (Intel Xeon)."]}}